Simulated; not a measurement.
{"formula": "K2CrCl5·H2O", "space_group": "Pnma", "property": "phonon spectrum", "method": {"name": "harmonic phonons by finite displacements in r²SCAN+U", "program": "The DFT code for the forces and phonopy 4.13 for the interpolation, with our own scripts for the force constants and sums", "known_error": "In our tests of r²SCAN on magnetic insulators, mostly with a U, the highest optical frequency at Γ, without any longitudinal shift, was typically 1% from the measured one and at worst 35% (17 crystals), and the entropy, which lacks the spins' part, up to 22% too low (4)."}, "notes": ["The force constants are from frozen waves at 8 distinct wavevectors, on a superlattice that is at least 14 Å across.", "The LO–TO splitting is from Born charges and ε∞ found by perturbation theory with PBEsol+U, on the crystal as relaxed in PBEsol+U, with a U of 2.8 eV on Cr, so the longitudinal modes and the highest frequency are less sure than the rest.", "The optical frequencies at Γ are without the shift of the longitudinal modes.", "The sums over the modes are given whether or not the crystal survives to each temperature, and leave out anharmonicity, thermal expansion and the spins' part.", "An instability between the calculated wavevectors could be missed, as could a weak one to a uniform strain.", "The Debye temperature is that of a Debye spectrum with the same mean frequency, and can lie far from the usual one, which rests on the sound waves.", "The dispersion's lines are in the reciprocal axes of the conventional cell, and run from Γ up to the wave that doubles the primitive cell. A point with * is interpolated, which is least sure for the lowest branches, and can make a real mode imaginary. At ζ = 0 the longitudinal modes have their shift for that direction. Only the lowest and the highest modes are listed, and … stands for the rest.", "Wavevectors q are in the reciprocal axes of the conventional cell.", "The remaining notes are on the crystal's structure and ground state.", "In our tests on five chlorides and bromides, the gap in r²SCAN with a U was up to 1.5 eV too narrow.", "r²SCAN+U can choose the wrong magnetic order, or give one to a crystal that really has none."], "structure": {"cell": {"a": 13.546, "b": 9.243, "c": 7.419}, "sites": [["K", "8d", 0.1522, 0.0016, 0.1254], ["Cr", "4c", 0.3948, 0.25, 0.1938], ["O", "4c", 0.0199, 0.25, 0.4519], ["H", "8d", 0.0371, 0.1647, 0.5235], ["Cl", "4c", 0.2521, 0.25, 0.3713], ["Cl", "4c", 0.2993, 0.25, 0.9267], ["Cl", "4c", 0.492, 0.25, 0.4599], ["Cl", "8d", 0.1001, 0.0047, 0.6937]], "relaxed_in": "r²SCAN+U (U = 1 eV on Cr)", "starting_structure": "a calculated one from the Materials Project"}, "values": {"has_imaginary_modes": false, "highest_frequency_cm-1": 3498, "optical_frequencies_at_gamma_cm-1": [35, 40, 47, 48, 49, 59, 59, 59, 62, 65, 67, 68, 68, 68, 69, 71, 71, 75, 81, 83, 86, 86, 86, 87, 88, 89, 90, 90, 92, 94, 97, 98, 98, 101, 104, 104, 107, 108, 109, 110, 112, 112, 114, 126, 129, 129, 130, 131, 132, 143, 144, 148, 149, 150, 150, 153, 153, 163, 167, 171, 172, 174, 175, 180, 180, 182, 185, 190, 190, 196, 197, 198, 204, 215, 216, 218, 220, 232, 232, 234, 235, 237, 241, 241, 241, 260, 262, 276, 280, 305, 308, 310, 310, 315, 315, 318, 319, 325, 325, 328, 328, 470, 470, 472, 475, 478, 478, 485, 488, 590, 591, 600, 610, 740, 741, 741, 742, 1618, 1618, 1622, 1622, 3421, 3422, 3442, 3444, 3460, 3461, 3465, 3466], "highest_longitudinal_frequency_at_gamma_cm-1": 3498, "frequencies_at_zone_boundary_cm-1": {"q = (1/2, 0, 0)": [25, 25, 26, 26, 40, 40, 41, 41, 62, 62, 62, 62, 63, 63, 67, 67, 70, 70, 74, 74, 82, 82, 82, 82, 86, 86, 87, 87, 88, 88, 93, 93, 99, 99, 101, 101, 103, 103, 104, 104, 106, 106, 112, 112, 114, 114, 127, 127, 130, 130, 135, 135, 146, 146, 146, 146, 151, 151, 153, 153, 165, 165, 172, 172, 174, 174, 181, 181, 184, 184, 189, 189, 197, 197, 202, 202, 216, 216, 219, 219, 232, 232, 234, 234, 239, 239, 241, 241, 261, 261, 279, 279, 307, 307, 311, 311, 318, 318, 319, 319, 328, 328, 329, 329, 470, 470, 477, 477, 480, 480, 483, 483, 590, 590, 615, 615, 740, 740, 742, 742, 1618, 1618, 1622, 1622, 3422, 3422, 3446, 3446, 3461, 3461, 3465, 3465], "q = (0, 1/2, 1/2)": [27, 27, 33, 33, 42, 42, 46, 46, 54, 54, 59, 59, 64, 64, 68, 68, 70, 70, 75, 75, 76, 76, 80, 80, 83, 83, 84, 84, 89, 89, 90, 90, 94, 94, 100, 100, 105, 105, 111, 111, 113, 113, 117, 117, 119, 119, 124, 124, 126, 126, 131, 131, 146, 146, 147, 147, 151, 151, 151, 151, 168, 168, 171, 171, 180, 180, 181, 181, 190, 190, 190, 190, 193, 193, 196, 196, 220, 220, 221, 221, 221, 221, 224, 224, 237, 237, 237, 237, 272, 272, 277, 277, 306, 306, 310, 310, 317, 317, 318, 318, 332, 332, 343, 343, 471, 471, 473, 473, 476, 476, 487, 487, 593, 593, 597, 597, 742, 742, 743, 743, 1619, 1619, 1619, 1619, 3426, 3426, 3429, 3429, 3472, 3472, 3477, 3477], "q = (0, 0, 1/2)": [33, 33, 38, 38, 43, 43, 46, 46, 51, 51, 53, 53, 63, 63, 64, 64, 68, 68, 70, 70, 76, 76, 78, 78, 81, 81, 85, 85, 89, 89, 94, 94, 101, 101, 102, 102, 103, 103, 110, 110, 112, 112, 116, 116, 121, 121, 123, 123, 127, 127, 137, 137, 147, 147, 148, 148, 150, 150, 151, 151, 166, 166, 168, 168, 176, 176, 180, 180, 181, 181, 192, 192, 196, 196, 200, 200, 220, 220, 220, 220, 229, 229, 232, 232, 241, 241, 242, 242, 258, 258, 281, 281, 307, 307, 312, 312, 317, 317, 318, 318, 329, 329, 332, 332, 470, 470, 473, 473, 477, 477, 487, 487, 590, 590, 602, 602, 740, 740, 742, 742, 1619, 1619, 1622, 1622, 3422, 3422, 3448, 3448, 3461, 3461, 3465, 3465], "q = (1/2, 0, 1/2)": [35, 35, 39, 39, 42, 42, 45, 45, 53, 53, 55, 55, 58, 58, 62, 62, 70, 70, 74, 74, 77, 77, 81, 81, 83, 83, 83, 83, 86, 86, 92, 92, 101, 101, 102, 102, 103, 103, 111, 111, 113, 113, 114, 114, 121, 121, 122, 122, 130, 130, 134, 134, 148, 148, 148, 148, 150, 150, 150, 150, 166, 166, 168, 168, 176, 176, 181, 181, 181, 181, 192, 192, 196, 196, 199, 199, 220, 220, 220, 220, 229, 229, 232, 232, 241, 241, 242, 242, 259, 259, 279, 279, 307, 307, 312, 312, 317, 317, 322, 322, 327, 327, 329, 329, 470, 470, 477, 477, 478, 478, 482, 482, 590, 590, 602, 602, 740, 740, 742, 742, 1619, 1619, 1622, 1622, 3422, 3422, 3447, 3447, 3461, 3461, 3465, 3465], "q = (1/2, 1/2, 1/2)": [35, 35, 35, 35, 42, 42, 42, 42, 57, 57, 57, 57, 63, 63, 63, 63, 74, 74, 74, 74, 79, 79, 79, 79, 86, 86, 86, 86, 90, 90, 90, 90, 97, 97, 97, 97, 108, 108, 108, 108, 114, 114, 114, 114, 122, 122, 122, 122, 129, 129, 129, 129, 146, 146, 146, 146, 151, 151, 151, 151, 169, 169, 169, 169, 181, 181, 181, 181, 190, 190, 190, 190, 194, 194, 194, 194, 220, 220, 220, 220, 223, 223, 223, 223, 237, 237, 237, 237, 274, 274, 274, 274, 308, 308, 308, 308, 317, 317, 317, 317, 338, 338, 338, 338, 473, 473, 473, 473, 482, 482, 482, 482, 596, 596, 596, 596, 743, 743, 743, 743, 1619, 1619, 1619, 1619, 3428, 3428, 3428, 3428, 3474, 3474, 3474, 3474], "q = (0, 1/2, 0)": [37, 37, 40, 40, 43, 43, 48, 48, 48, 48, 56, 56, 62, 62, 62, 62, 70, 70, 76, 76, 81, 81, 83, 83, 86, 86, 86, 86, 88, 88, 95, 95, 98, 98, 101, 101, 104, 104, 106, 106, 108, 108, 108, 108, 116, 116, 124, 124, 130, 130, 136, 136, 141, 141, 144, 144, 153, 153, 154, 154, 168, 168, 170, 170, 181, 181, 182, 182, 189, 189, 191, 191, 194, 194, 198, 198, 217, 217, 218, 218, 222, 222, 223, 223, 238, 238, 241, 241, 272, 272, 276, 276, 307, 307, 310, 310, 315, 315, 315, 315, 339, 339, 344, 344, 472, 472, 473, 473, 477, 477, 487, 487, 594, 594, 598, 598, 742, 742, 743, 743, 1619, 1619, 1619, 1619, 3426, 3426, 3428, 3428, 3475, 3475, 3484, 3484], "q = (1/2, 1/2, 0)": [40, 40, 40, 40, 45, 45, 45, 45, 51, 51, 51, 51, 62, 62, 62, 62, 76, 76, 76, 76, 81, 81, 81, 81, 86, 86, 86, 86, 94, 94, 94, 94, 98, 98, 98, 98, 102, 102, 102, 102, 108, 108, 108, 108, 125, 125, 125, 125, 130, 130, 130, 130, 143, 143, 143, 143, 154, 154, 154, 154, 169, 169, 169, 169, 182, 182, 182, 182, 190, 190, 190, 190, 196, 196, 196, 196, 218, 218, 218, 218, 223, 223, 223, 223, 240, 240, 240, 240, 274, 274, 274, 274, 308, 308, 308, 308, 315, 315, 315, 315, 341, 341, 341, 341, 473, 473, 473, 473, 482, 482, 482, 482, 598, 598, 598, 598, 743, 743, 743, 743, 1619, 1619, 1619, 1619, 3427, 3427, 3427, 3427, 3478, 3478, 3478, 3478]}, "dispersion_cm-1": {"(ζ, 0, 0)": {"ζ = 0": [0, 0, 0, 35, 40, 47, 48, 49, 59, 59, 59, 61, 65, 67, 68, 68, 69, 71, 71, "…", 3450, 3461, 3461, 3465, 3466], "ζ = 1/4*": [13, 14, 21, 34, 38, 40, 43, 55, 55, 59, 61, 64, 66, 66, 67, "…", 3449, 3461, 3461, 3465, 3466], "ζ = 1/2": [25, 25, 26, 26, 40, 40, 41, 41, 62, 62, 62, 62, 63, 63, 67, 67, 70, 70, 74, 74, 82, 82, 82, 82, 86, 86, 87, 87, 89, 89, "…", 1622, 1622, 3421, 3421, 3446, 3446, 3461, 3461, 3465, 3465]}, "(0, ζ, 0)": {"ζ = 0": [0, 0, 0, 35, 40, 47, 48, 49, 59, 59, 59, 61, 65, 67, 68, 68, 69, 69, 71, "…", 3444, 3461, 3465, 3466, 3498], "ζ = 1/4*": [20, 21, 31, 40, 43, 45, 46, 49, 51, 55, 55, 58, 63, 63, 65, "…", 3436, 3467, 3471, 3472, 3494], "ζ = 1/2": [37, 37, 40, 40, 43, 43, 48, 48, 48, 48, 56, 56, 62, 62, 62, 62, 70, 70, 76, 76, 81, 81, 83, 83, 86, 86, 86, 86, 88, 88, "…", 1619, 1619, 3426, 3426, 3428, 3428, 3475, 3475, 3484, 3484]}, "(0, 0, ζ)": {"ζ = 0": [0, 0, 0, 35, 40, 47, 48, 49, 59, 59, 59, 61, 66, 67, 68, 68, 69, 69, 71, "…", 3460, 3461, 3461, 3465, 3466], "ζ = 1/4*": [23, 25, 29, 37, 37, 42, 44, 50, 53, 53, 57, 60, 63, 65, 66, 67, "…", 3456, 3461, 3461, 3465, 3465], "ζ = 1/2": [33, 33, 38, 38, 43, 43, 46, 46, 51, 51, 53, 53, 63, 63, 64, 64, 69, 69, 70, 70, 76, 76, 78, 78, 81, 81, 85, 85, 89, 89, "…", 1622, 1622, 3421, 3421, 3448, 3448, 3461, 3461, 3465, 3465]}}, "density_of_states": {"bin_width_cm-1": 200, "percent_of_modes": [57, 22, 8, 4, 0, 0, 0, 0, 3, 0, 0, 0, 0, 0, 0, 0, 0, 6]}, "mean_frequency_cm-1": 450, "mean_frequency_by_element_cm-1": {"K": 94, "Cr": 257, "O": 444, "H": 1631, "Cl": 160}, "debye_temperature_of_the_mean_frequency_K": 864, "widest_gap_cm-1": 1799, "branch_groups": [{"branches": 60, "range_cm-1": [0, 156], "kinetic_energy_percent": {"Cl": 52, "K": 39}}, {"branches": 16, "range_cm-1": [163, 207], "kinetic_energy_percent": {"Cl": 84}}, {"branches": 12, "range_cm-1": [215, 244], "kinetic_energy_percent": {"Cl": 54, "O": 37}}, {"branches": 4, "range_cm-1": [258, 282], "kinetic_energy_percent": {"Cl": 81}}, {"branches": 12, "range_cm-1": [305, 351], "kinetic_energy_percent": {"Cr": 49, "Cl": 46}}, {"branches": 8, "range_cm-1": [470, 488], "kinetic_energy_percent": {"H": 53, "O": 33, "Cr": 13}}, {"branches": 4, "range_cm-1": [590, 615], "kinetic_energy_percent": {"H": 90}}, {"branches": 4, "range_cm-1": [740, 743], "kinetic_energy_percent": {"H": 91}}, {"branches": 4, "range_cm-1": [1618, 1622], "kinetic_energy_percent": {"H": 93}}, {"branches": 8, "range_cm-1": [3421, 3498], "kinetic_energy_percent": {"H": 94}}], "zero_point_energy_meV_per_atom": 83.7, "vibrational_free_energy_meV_per_atom": {"50 K": 83, "100 K": 79, "200 K": 61, "298 K": 34, "600 K": -86, "1000 K": -298}, "vibrational_entropy_J_per_K_mol_atoms": {"50 K": 4.3, "100 K": 11.4, "200 K": 22.4, "298 K": 30.1, "600 K": 45.0, "1000 K": 56.6}, "isochoric_heat_capacity_J_per_K_mol_atoms": {"50 K": 7.2, "100 K": 13.2, "200 K": 18.3, "298 K": 20.2, "600 K": 22.2, "1000 K": 23.2}, "isochoric_specific_heat_at_298_K_J_per_g_K": 0.683, "mean_on_site_force_constant_N_per_m": {"K": 23, "Cr": 255, "O": 594, "H": 257, "Cl": 68}, "rms_displacement_along_one_axis_at_298_K_Å": {"K": 0.186, "Cr": 0.126, "O": 0.157, "H": 0.204, "Cl": 0.167}, "rms_displacement_along_one_axis_at_0_K_Å": {"K": 0.073, "Cr": 0.047, "O": 0.073, "H": 0.149, "Cl": 0.066}, "rms_displacement_by_axis_at_298_K_Å": {"K": {"a": 0.194, "b": 0.168, "c": 0.193}, "Cr": {"a": 0.121, "b": 0.124, "c": 0.133}, "O": {"a": 0.144, "b": 0.153, "c": 0.172}, "H": {"a": 0.211, "b": 0.182, "c": 0.218}, "Cl": {"a": 0.173, "b": 0.16, "c": 0.166}}}, "ground_state": {"method": "r²SCAN+U", "program": "dft", "energy_above_hull_meV_per_atom": 0, "magnetic_order": "antiferromagnetic"}, "notes_on_the_results": {"notes": ["The zone's boundary is listed only where a wave doubles the cell. The softest mode there has 54% of its kinetic energy on Cl, 26% on K and 15% on Cr, and moves the atoms mostly along c.", "The forces are those of its calculated antiferromagnetic order at 0 K."]}, "run_times": {"this_property": ["r²SCAN+U single point, 164 runs (spin-polarised): from 42 s (44 atoms, 32 k-points) to 5.3 min (88 atoms, 16 k-points) on 16 vCPUs, summing to 6.5 h.", "PBEsol+U single point (44 atoms, 12 k-points, spin-polarised): 2.4 min on 4 vCPUs (Intel Xeon).", "PBEsol+U single point (44 atoms, 48 k-points, spin-polarised): 32 s on 16 vCPUs (AMD EPYC).", "PBEsol+U relaxation (44 atoms, 12 k-points, spin-polarised, 7 steps): 63 s on 16 vCPUs (Intel Xeon).", "PBEsol+U single point with band energies, 2 runs (44 atoms, 48 k-points, spin-polarised): 2.0 min (bands at 29 k-points) and 2.6 min (bands at 50 k-points) on 16 vCPUs (Intel Xeon).", "PBEsol+U DFPT permittivity and Born charges with their ground state (44 atoms, 18 k-points, further k-points of its own for the field's response, spin-polarised): 2.3 min on 16 vCPUs (Intel Xeon).", "phonopy, phonon spectrum and thermal properties from given force constants (44 atoms): 8 s on 4 vCPUs (AMD EPYC).", "phonopy, phonon density of states from given force constants (44 atoms): 3 s on 4 vCPUs (AMD EPYC).", "phonopy, phonon dispersion from given force constants (44 atoms): 2 s on 4 vCPUs (AMD EPYC).", "Together these used 106 vCPU-hours."]}}